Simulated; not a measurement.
{"formula": "Ba2Cu2Cd2S5", "space_group": "C2/m", "property": "point defect", "of": {"defect": "Cd on Cu's site"}, "method": {"name": "r²SCAN supercell at one k-point, searched from several starting structures in PBEsol, corrected for its size, and set against HSE06's band edges", "program": "VASP 6.6.1, with our DFT code for the band edges and the permittivity, and pydefect 0.10.1 for the correction"}, "notes": ["Charges from +1 to −3 were calculated, in a supercell of 55 atoms whose images lie 10.1 Å apart. There, at one mean-value k-point, away from Γ, VASP relaxed 19 defect structures with PBEsol, and then, with r²SCAN, the best at each charge that the defect held. A relaxation stops, often at its first step in the second functional, once it is predicted to gain under 4 meV more in the first or 8 meV in the second, and that gain is counted. One that runs out of steps may have up to 50 meV left. The size correction (after Kumagai and Oba) uses a static permittivity of 11.6 to 19.9 by axis.", "The remaining notes are on the crystal's structure and ground state.", "r²SCAN puts Cu's and Ag's filled d levels too high, so such a compound's gap is typically 0.6 to 1.1 eV too narrow, and can close."], "caution": "Some of these results are doubtful; see the notes after them.", "structure": {"cell": {"a": 14.717, "b": 4.102, "c": 9.204, "beta": 113.58}, "sites": [["Ba", "4i", 0.3298, 0, 0.8038], ["Cu", "4i", 0.3759, 0, 0.4533], ["Cd", "4i", 0.0503, 0, 0.7572], ["S", "2a", 0, 0, 0], ["S", "4i", 0.1285, 0, 0.4409], ["S", "4i", 0.3369, 0, 0.1852]], "relaxed_in": "r²SCAN", "starting_structure": "a calculated one from the Open Quantum Materials Database"}, "values": {"host_band_gap_eV": 2.19, "stable_charges": null, "transition_levels": [{"charges": "+1/0", "above_valence_band_eV": null, "below_conduction_band_eV": null}, {"charges": "0/-1", "above_valence_band_eV": null, "below_conduction_band_eV": null}, {"charges": "-1/-3", "above_valence_band_eV": 2.11, "below_conduction_band_eV": 0.08}], "formation_energy_with_fermi_level_at_valence_band_top_eV": {"+1": 0.07, "0": null, "-1": 2.98, "-2": 5.29, "-3": 7.2}, "formation_energy_with_fermi_level_in_mid_gap_eV": null, "growth_for_these_energies": {"favours_the_defect": "most", "chemical_potentials_from_elements_at_0_K_eV": {"Cd": -0.9, "Cu": 0.0}, "in_equilibrium_with": ["the phases into which the crystal would decompose, in its place", "elemental Cu", "solid CdS from the Materials Project", "solid Ba₂CdS₃ from the Materials Project", "solid BaCu₃S₃ from Alexandria"]}, "unpaired_electrons": {"+1": 0, "0": 1, "-1": 0, "-3": 0}}, "ground_state": {"method": "r²SCAN", "program": "our DFT code", "energy_above_hull_meV_per_atom": 9, "magnetic_order": "none"}, "notes_on_the_results": {"notes": ["Aligned by the mean electrostatic potential, HSE06's valence-band top lies 0.61 eV below r²SCAN's, and its conduction-band bottom 0.09 eV above r²SCAN's, whose gap is 1.49 eV with the supercell's settings. Unless it is said below, a deep level stays put while those edges move, so its depth changes by that edge's shift.", "The charges' crossing (+1/−1) lies 1.46 eV above the valence-band top. The level (−1/−3) takes more than one electron at once (negative U), and there the charge −2 lies 0.20 eV higher.", "At a charge of +1, it has 3 S at 2.51 Å and 1 Cu at 2.83 Å, where Cu had 3 S at 2.29 Å, and lies 0.5 Å off the site. At a charge of −1, it has 1 Cu at 2.60 Å, 3 S at 2.65 to 2.69 Å, 4 Cd at 2.83 to 3.44 Å and 1 Ba at 3.65 Å, where Cu had 3 S at 2.29 Å, 2 Cd at 3.29 Å and 1 Ba at 3.55 Å, and lies 0.6 Å off the site, and one S atom has moved 0.8 Å off its site. At a charge of −3, it has 3 S at 2.63 to 2.76 Å, 1 Cu at 2.67 Å and 3 Cd at 2.88 to 3.18 Å, where Cu had 3 S at 2.29 Å and 1 Cd at 3.29 Å, and lies 0.5 Å off the site, and 3 S atoms have moved 0.6 to 0.7 Å off their sites. At a charge of 0 the defect has the localised electron. 22% of its orbital is on one Cd, with 18% on one Cu and 24% in all on three S nearby. The Cd's 3 bonds to S, of 2.51 Å, lengthen by 0.10 Å. The Cd moves 0.18 Å relative to those neighbours.", "These energies put the crystal 9 meV per atom above its competing phases of other formulas, which is within the functional's error, so it is taken as level with them, which narrows the chemical potentials' range or fixes them.", "The following capture's numbers are only for information, and aren't settled, since the energy of one of its two charges isn't. At a charge of 0 the defect can capture a hole from the valence-band top, which frees 1.26 eV. The atoms then move, by 4.9 amu^½ Å in mass-weighted distance, and give 0.55 eV to phonons, so the emission peaks at 0.71 eV. Of that relaxation, 0.15 eV is the correction for the cell's size, mostly for the ions' polarisation beyond it. The motion and its forces are only those within the cell. By the forces that set off that motion, the phonons' mean energy is 22 meV, and so the Huang–Rhys factor is 25. That makes the band 0.26 eV wide at half its height in the cold, and 0.41 eV at 300 K. The two states' parabolas cross 0.23 eV up, which is the classical barrier to capture without light. Any error in HSE06's gap passes into these energies.", "At a charge of −1 and −3 at least one starting structure didn't settle, or rearranged the whole cell, and is left out. That near the conduction-band bottom, and at so high a charge, (−1/−3) may not lie in the gap at all, given the error of the correction for the cell's size.", "At a charge of 0 the electron is loosely trapped. In our tests such ones came out up to 1.1 eV deeper than in HSE06, so that charge's energy and levels aren't settled. That charge may be the lowest in mid-gap, so the energy there isn't settled.", "These numbers aren't settled, and are only for information. The charges that came out stable are +1, 0, −1 and −3. With the Fermi level at the valence-band top, the formation energy came out at 1.34 eV at a charge of 0. A localised carrier's energy is from an orbital of the distorted cell without it, and moves with its band edge from r²SCAN to HSE06. Counted from the valence-band top, the runs put the level (+1/0) at 1.26 eV and the level (0/−1) at 1.65 eV. In mid-gap the formation energy came out at 1.17 eV.", "The level (−1/−3) lies inside r²SCAN's own conduction band, and would leave the gap if it moved with that edge to HSE06's. Only the nearest neighbours are listed, so longer bonds may be left out."], "on_the_method": {"known_error": "This sort of defect wasn't checked systematically, but donors' levels deeper than 0.1 eV were 0.4 eV from measured ones on average, and anion vacancies' 0.6 eV; formation energies were 0.5 eV off for Schottky and Frenkel pairs, nearly all in halides, and a like calculation of neutral oxygen vacancies was 0.8 eV off."}}, "run_times": {"this_property": ["Our DFT code, r²SCAN single point (11 atoms, 36 k-points): 12 s on 4 vCPUs (Intel Xeon).", "Our DFT code, HSE06 single point with band energies (11 atoms, 60 k-points, bands at 5 k-points): 3.1 min on 16 vCPUs (Intel Xeon).", "Our DFT code, r²SCAN single point with band energies (11 atoms, 108 k-points, bands at 4 k-points): 21 s on 4 vCPUs (Intel Xeon).", "Our DFT code, r²SCAN DFPT Γ-point phonons, permittivity and Born charges with their ground state (11 atoms, 108 k-points, further k-points of its own for the field's response): 80 s on 16 vCPUs (AMD EPYC).", "pydefect, finite-size charge corrections, 26 runs: 2 to 3 s each on 4 vCPUs, summing to 62 s.", "Its runs, timed or not, include those on the perfect crystal, and any on an element, but not those behind its hull of competing phases."]}}